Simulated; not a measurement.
{"formula": "Fe4OF6", "space_group": "C2/c", "property": "band gap", "method": {"name": "HSE06, without phonons or spin–orbit coupling", "program": "dft", "known_error": "In our tests on 44 magnetic insulators of 3d metals, HSE06 missed the measured gap, mostly an edge of absorption, by 0.7 eV on average, and was usually too wide."}, "notes": ["HSE06's band edges were sought on its k-mesh, at points where the ground state's bands lie at or near their edges, and where its own levels pointed to a narrower gap. So a place that symmetry doesn't fix is usually taken from those bands, and is only rough.", "Excitations within a partly filled d shell can absorb light far below this gap.", "Coordinates of k are in the reciprocal axes of the conventional cell.", "The remaining notes are on the crystal's structure and ground state.", "r²SCAN+U can choose the wrong magnetic order, or give one to a crystal that really has none."], "caution": "The crystal's structure or ground state is in some doubt; see the notes after the results.", "values": {"band_gap_eV": 3.09, "gap_type": "indirect, but nearly direct", "valence_top_at": "near k = (0.38, 0.04, 0.39)", "conduction_bottom_at": "Γ", "least_direct_gap_eV": 3.1, "least_direct_gap_at": "Γ", "sizes_of_the_largest_moments_within_atomic_spheres_μB": {"Fe": 3.49}}, "structure": {"cell": {"a": 9.873, "b": 10.068, "c": 5.113, "beta": 88.44}, "sites": [["Fe", "8f", 0.1138, 0.1407, 0.0307], ["Fe", "8f", 0.1283, 0.3819, 0.4437], ["O", "4e", 0, 0.255, 0.25], ["F", "4e", 0, 0.5441, 0.25], ["F", "4e", 0, 0.9651, 0.25], ["F", "8f", 0.2104, 0.2705, 0.7465], ["F", "8f", 0.2379, 0.4681, 0.1289]], "relaxed_in": "r²SCAN+U (U = 2.5 eV on Fe)", "starting_structure": "a calculated one from the Materials Project"}, "ground_state": {"method": "r²SCAN+U", "program": "dft", "energy_above_hull_meV_per_atom": 36, "band_gap_eV": 2.39, "magnetic_order": "antiferromagnetic"}, "notes_on_the_results": {"notes": ["The remaining notes are on the crystal's structure and ground state.", "The lowest calculated mixture of competing phases rests on the fitted energy of Fe, with which that metal's compounds are usually off by 0.1 eV for each of its atoms, and seldom by over 0.3. Alloys and other metal-rich compounds of Fe are left out in r²SCAN+U, and one of them might lower the mixture."]}, "run_times": {"this_property": ["HSE06 single point with band energies (22 atoms, 36 k-points, bands at 6 k-points, spin-polarised): 2.1 min on 16 vCPUs (AMD EPYC)."]}}